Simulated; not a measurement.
{"formula": "Ba2LaZn2TaO8", "space_group": "P4/mmm", "property": "Seebeck coefficient against doping and temperature", "of": {"carriers": "electrons"}, "method": {"name": "Boltzmann equation at a constant relaxation time, on HSE06's bands with spin–orbit coupling, as our own script fitted them to its levels and r²SCAN's", "program": "The DFT code and BoltzTraP2 26.3.1", "known_error": "In our tests on 16 doped crystals with gaps under 1 eV in r²SCAN, it missed 66 measured coefficients by 20 μV/K in the median, and nine in ten by under 70. Our checks add no k-points between the lines that a note describes, so a value can occasionally be off by several times what they show, above all where many bands cross near an edge, as in a supercell."}, "notes": ["Each mass is that of one parabolic band with as many electrons and the same conductivity or Seebeck coefficient.", "While one sign of carrier conducts, the coefficient depends on how the relaxation time changes with energy, and not on its length. The second set of values has scattering in proportion to the density of states, which in doped crystals missed measurements by more, nearly always falling short, and sometimes had the wrong sign.", "The highest power factor is sought among the dopings of 10¹⁷ to 10²¹ per cm³ that give the coefficient the carriers' own sign, and leave the Fermi level within 0.5 eV of the gap.", "Doping only moves the Fermi level in the static crystal's bands, which is crude at 10²¹ per cm³. Phonon drag and polarons are left out, and whether the crystal can be so doped or so heated isn't calculated.", "The remaining notes are on the crystal's structure and ground state.", "The gap of an oxide of Zn, Cd, In or tetravalent Sn in r²SCAN is often half the real one."], "caution": "Some of these results are doubtful; see the notes after them.", "values": {"net_doping_per_cm3": [1e+18, 1e+19, 1e+20, 1e+21], "seebeck_coefficient_microvolt_per_K": {"300 K": [-456, -258, -74, null], "600 K": [-516, -318, -124, null], "900 K": [-550, -353, -157, null]}, "seebeck_coefficient_with_scattering_by_density_of_states_microvolt_per_K": {"300 K": [-455, -256, -71, null], "600 K": [-512, -314, -119, null], "900 K": [-545, -347, -150, null]}, "seebeck_coefficient_by_axis_microvolt_per_K": {"a": {"300 K": [-456, -258, -74, null], "600 K": [-516, -318, -124, null], "900 K": [-550, -353, -157, null]}, "c": {"300 K": [null, null, null, null], "600 K": [null, null, null, null], "900 K": [null, null, null, null]}}, "conductivity_over_relaxation_time_1e18_per_ohm_m_s": {"300 K": [0.062, 0.62, 6.0, null], "600 K": [0.06, 0.6, 5.9, null], "900 K": [0.059, 0.59, 5.8, null]}, "conductivity_over_relaxation_time_by_axis_1e18_per_ohm_m_s": {"a": {"300 K": [0.093, 0.92, 9.0, null], "600 K": [0.091, 0.9, 8.8, null], "900 K": [0.089, 0.88, 8.7, null]}, "c": {"300 K": [null, null, null, null], "600 K": [null, null, null, null], "900 K": [null, null, null, null]}}, "undoped_seebeck_coefficient_microvolt_per_K": {"600 K": -299, "900 K": -197}, "undoped_seebeck_coefficient_with_scattering_by_density_of_states_microvolt_per_K": {"600 K": -749, "900 K": -550}, "undoped_seebeck_coefficient_by_axis_microvolt_per_K": {"a": {"600 K": -299, "900 K": -197}, "c": {"600 K": null, "900 K": null}}, "undoped_conductivity_over_relaxation_time_1e18_per_ohm_m_s": {"600 K": 3.7e-05, "900 K": 0.0035}, "undoped_conductivity_over_relaxation_time_by_axis_1e18_per_ohm_m_s": {"a": {"600 K": 5.6e-05, "900 K": 0.0052}, "c": {"600 K": null, "900 K": null}}, "undoped_carriers_of_each_sign_per_cm3": {"600 K": 390000000000000.0, "900 K": 3.8e+16}, "fermi_level_above_the_conduction_band_bottom_eV": {"300 K": [-0.08, -0.02, 0.09, null], "600 K": [-0.21, -0.08, 0.08, null], "900 K": [-0.34, -0.16, 0.06, null]}, "conductivity_mass_in_electron_masses": {"300 K": [0.46, 0.46, 0.47, null], "600 K": [0.47, 0.47, 0.48, null], "900 K": [0.48, 0.48, 0.49, null]}, "seebeck_mass_in_electron_masses": {"300 K": [0.75, 0.73, 0.55, null], "600 K": [0.6, 0.59, 0.51, null], "900 K": [0.52, 0.52, 0.47, null]}, "highest_power_factor_over_relaxation_time_1e10_W_per_m_K2_s": {"300 K": 5.0, "600 K": 9.8, "900 K": 14}, "doping_at_that_power_factor_per_cm3": {"300 K": 3e+19, "600 K": 6e+19, "900 K": 9e+19}, "seebeck_coefficient_at_that_power_factor_microvolt_per_K": {"300 K": -167, "600 K": -171, "900 K": -170}, "gap_of_these_bands_eV": 1.27}, "structure": {"cell": {"a": 4.037, "c": 11.829}, "sites": [["Ba", "2g", 0, 0, 0.3032], ["La", "1a", 0, 0, 0], ["Zn", "2h", 0.5, 0.5, 0.1579], ["Ta", "1d", 0.5, 0.5, 0.5], ["O", "2e", 0, 0.5, 0.5], ["O", "2h", 0.5, 0.5, 0.3351], ["O", "4i", 0, 0.5, 0.1316]], "relaxed_in": "r²SCAN", "starting_structure": "a calculated one from the Open Quantum Materials Database"}, "ground_state": {"method": "r²SCAN", "program": "dft", "energy_above_hull_meV_per_atom": 30, "magnetic_order": "none"}, "notes_on_the_results": {"notes": ["The bands are r²SCAN's, corrected by a fit to HSE06's own levels at 42 k-points. Near the edges the fit misses a point that is left out of it by about 1 meV, on average.", "The bands have a gap of 1.27 eV, against a gap of 0.26 eV in r²SCAN with spin–orbit coupling. HSE06 places f bands only roughly, so these results would be unreliable if the narrow f bands of La lay near a band edge, which this calculation doesn't tell.", "Within 0.3 eV of their bottom, the conduction bands have minima at Z (one valley). Valleys with a barrier of under 15 meV between them count as one. Where two bands cross, the interpolation can make the crossing look like a valley.", "The sums count the calculated bands' states within 1.2 eV of the band edges, with BoltzTraP2's limit on the Fermi function's argument (fd._FD_XMAX) set to 60. For the second set, our script finds the mean squared velocity at each energy in bins of 0.005 meV, on up to eight randomly shifted k-meshes.", "BoltzTraP2 interpolated the bands from 328 k-points that symmetry leaves distinct, and misses further points near the edges by about 1 meV. The crystal's lattice planes lie up to 11.8 Å apart, so each k-point near a band edge was put on a line of 16 across the zone, at right angles to those planes. As a check, the sums were repeated with lines of half as many, and with a Fourier series that is smoother from one line to the next, each time with other random shifts. That changes the given tables of Seebeck coefficients and conductivities by 4% or less, with a coefficient's size taken as at least 86 μV/K and at most 500. Any that it changes by over 5%, or doesn't give, is null, as is an axis's coefficient wherever its conductivity is. So is any mass or power factor that rests on one, or itself changes by over 10%, or whose best doping isn't settled. The values along an axis are null wherever it conducts under 2% as well as the best, since the fit's errors of a few meV can exceed the bands' own dispersion along it.", "The undoped values hang on the gap, and the coefficient above all on the assumption that electrons and holes have the same relaxation time. At 600 and 900 K they hold only for a perfect crystal, since a real one's defects can outnumber so few carriers. At 300 K so few carriers cross the gap that they aren't given.", "A Seebeck coefficient is also null where the Fermi level would lie over 0.5 eV beyond the gap, which wasn't calculated.", "The values without an axis are for grains of all orientations side by side. It can conduct under 5% as well along c as it does at best, so the coefficient there is of little use, and a few carriers of the other sign can set it."]}, "run_times": {"this_property": ["r²SCAN+SOC single point with band energies, 4 runs (14 atoms, 100 k-points): from 13 s (bands at 6 k-points) to 26 s (bands at 72 k-points) on 16 vCPUs (Intel Xeon), summing to 81 s.", "Gaussian-process model of a hybrid's correction to the bands, 3 runs: 1 s each on 4 vCPUs (Intel Xeon), summing to 3 s.", "HSE06+SOC single point with band energies, 2 runs (14 atoms, 16 k-points, light settings): 49 s (bands at 20 k-points) and 76 s (bands at 16 k-points) on 16 vCPUs.", "r²SCAN+SOC single point with band energies, 2 runs (14 atoms, 100 k-points, bands at 96 k-points): 33 to 60 s each on 16 vCPUs (Intel Xeon).", "BoltzTraP2, band interpolation and Boltzmann transport, 3 runs (14 atoms, 4 bands): from 5 s (184 irreducible k-points) to 8 s (328 irreducible k-points) on 4 vCPUs (AMD EPYC), summing to 20 s.", "BoltzTraP2, band interpolation and search for valleys (14 atoms, 4 bands, 142 irreducible k-points): 2 s on 4 vCPUs (AMD EPYC).", "Together these used 81 vCPU-minutes."]}}